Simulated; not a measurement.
{"formula": "NaS2", "space_group": "I-42d", "property": "electric field gradients and quadrupole couplings", "method": {"name": "r²SCAN", "program": "dft", "known_error": "In our tests on 74 crystals, 83 quadrupole couplings of various elements lay typically 10% from the measured ones, and within 25% four times in five, though small ones can be far off."}, "notes": ["The gradients are for atoms at rest. Vzz is the tensor's principal value of largest size. A coupling is the size of eQVzz/h, for the isotope's tabulated quadrupole moment Q (Stone, IAEA, INDC(NDS)-0833, 2021). A site's number counts its element's sites in the structure's order.", "The remaining notes are on the crystal's structure and ground state.", "The gap in r²SCAN is typically 20 to 30% too narrow, by our tests."], "caution": "Some of these results are doubtful; see the notes after them.", "values": {"sites": {"Na1": {"Vzz_1e21_V_per_m2": -0.5, "asymmetry": 0.82, "Vzz_axis": "at right angles to c", "isotope": "23Na", "quadrupole_coupling_size_MHz": 1.25, "highest_NQR_line_MHz": 0.689}, "Na2": {"Vzz_1e21_V_per_m2": -0.8, "asymmetry": 0.55, "Vzz_axis": "towards a neighbouring S", "isotope": "23Na", "quadrupole_coupling_size_MHz": 2.0, "highest_NQR_line_MHz": 1.05}, "S1": {"Vzz_1e21_V_per_m2": 27.1, "asymmetry": 0.16, "isotope": "33S", "quadrupole_coupling_size_MHz": 45.5, "highest_NQR_line_MHz": 22.8}, "S2": {"Vzz_1e21_V_per_m2": -25.3, "asymmetry": 0.6, "isotope": "33S", "quadrupole_coupling_size_MHz": 42.4, "highest_NQR_line_MHz": 22.4}}}, "structure": {"cell": {"a": 9.622, "c": 11.714}, "sites": [["Na", "8c", 0, 0, 0.1747], ["Na", "8d", 0.2708, 0.25, 0.125], ["S", "16e", 0.0325, 0.2531, 0.2968], ["S", "16e", 0.1171, 0.6468, 0.6483]], "relaxed_in": "r²SCAN", "starting_structure": "a measured one from the Crystallography Open Database"}, "ground_state": {"method": "r²SCAN", "program": "dft", "energy_above_hull_meV_per_atom": 0, "magnetic_order": "none"}, "notes_on_the_results": {"notes": ["Where the asymmetry is near 1, Vzz's sign and axis say little."]}, "run_times": {"this_property": ["r²SCAN single point with electric field gradients (24 atoms, 72 k-points): 22 s on 4 vCPUs (AMD EPYC)."]}}